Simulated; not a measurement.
{"formula": "Ba4RhAu2", "space_group": "C2/m", "property": "relaxed structure and formation energy", "method": {"name": "r²SCAN", "program": "our DFT code", "known_error": "On alloys and other crystals with few anions or none in our tests, it missed measured formation enthalpies by 0.05 eV per atom and volumes by 1.5% on average. Its competing phases and elements may have used any of our builds. Put on one zero, their energies agreed within 0.13 meV per atom in nine of ten, but about one magnetic run in fifty ended in another state."}, "notes": ["A learned potential took the relaxation's first steps, and DFT finished it. No distortion of lower symmetry was looked for, except any that an order of spins or orbitals brings, so the crystal may be unstable against one.", "The values with spin–orbit coupling rest on a further run, with no atom moved and the spins started along c. All the others leave it out. In our tests on six compounds, our DFT code and VASP differed by 0.01 eV per atom on average in the coupling's effect on the formation energy.", "The hull is built from a list of measured and predicted phases of these elements, in the same method. Most of those were relaxed by a learned potential and then loosely by DFT, which in a few left the potential's cell as it was.", "In our tests the cohesive energies of 22 transition metals missed by 0.4 eV per atom on average, and a compound carries its elements' errors in proportion.", "The states at the Fermi level are averaged over about 0.1 eV.", "A label such as Ba1 counts that element's sites, in the structure's order.", "The formation energy is relative to bcc Ba, fcc Rh and fcc Au.", "Our list of phases has no other structure of this formula, so none was compared."], "caution": "Some of these results are doubtful; see the notes after them.", "values": {"formation_energy_eV_per_atom": -0.491, "energy_above_hull_meV_per_atom": 58, "cohesive_energy_eV_per_atom": 3.41, "band_gap_eV": 0.0, "states_at_fermi_level_per_eV_per_atom": 0.73, "unenhanced_sommerfeld_coefficient_mJ_per_K2_per_mol_of_atoms": 1.71, "density_g_per_cm3": 6.35, "volume_Å3_per_atom": 39.09, "magnetic_order": "ferromagnetic", "kind_of_order_is_decided_in_this_method": false, "net_moment_μB_per_formula_unit": 0.27, "formation_energy_with_spin_orbit_eV_per_atom": -0.477, "band_gap_with_spin_orbit_eV": 0.0, "states_at_fermi_level_with_spin_orbit_per_eV_per_atom": 0.72, "dimensions_of_bonding": 3, "is_polar": false, "nearest_neighbours_Å": {"Ba–Rh": 3.05, "Ba–Au": 3.24}, "neighbours": {"Ba1": "1 Rh at 3.05 Å and 3 Au (1 at 3.24 and 2 at 3.29 Å)", "Ba2": "2 Rh at 3.16 Å and 3 Au (2 at 3.32 and 1 at 3.37 Å)", "Rh": "6 Ba (2 at 3.05 and 4 at 3.16 Å) [octahedron, angles 85 to 95°]", "Au": "6 Ba at 3.24 to 3.37 Å"}, "shortest_distances_of_other_pairs_Å": {"Rh–Au": 3.82}, "lowest_mixture_of_other_formulas": [{"formula": "Ba5RhAu2", "space_group": "Pbam", "share_of_atoms": 0.571, "formation_energy_eV_per_atom": -0.512, "structure_is_by_analogy": true}, {"formula": "BaAu", "space_group": "Pnma", "share_of_atoms": 0.286, "formation_energy_eV_per_atom": -0.789, "structure_is_from": "the Materials Project"}, {"formula": "BaRh", "space_group": "R-3m", "share_of_atoms": 0.143, "formation_energy_eV_per_atom": -0.223, "structure_is_from": "Alexandria"}], "energy_above_that_mixture_meV_per_atom": 58}, "structure": {"cell": {"a": 16.751, "b": 4.65, "c": 7.853, "beta": 116.53}, "sites": [["Ba", "4i", 0.1214, 0, 0.8043], ["Ba", "4i", 0.3838, 0, 0.7294], ["Rh", "2a", 0, 0, 0], ["Au", "4i", 0.2548, 0, 0.2557]], "relaxed_in": "r²SCAN", "before_relaxation": {"source": "a calculated one from the Alexandria database", "space_group": "C2/m", "cell": {"a": 16.931, "b": 4.7, "c": 7.935, "beta": 116.82}, "sites": [["Ba", "4i", 0.1216, 0, 0.8019], ["Ba", "4i", 0.3839, 0, 0.7286], ["Rh", "2a", 0, 0, 0], ["Au", "4i", 0.254, 0, 0.2548]]}}, "notes_on_the_results": {"notes": ["The magnetic order is undecided, since no order with opposed spins was tried. DFT often gives a metal weak moments that the real one lacks, so this one's may not be real."]}, "run_times": {"relaxation_and_ground_state": ["The learned potential PET-MAD, first guess at the structure, which DFT may not use (7 atoms): 11 s on 4 vCPUs (Intel Xeon).", "Our DFT code, r²SCAN single point, 4 runs (7 atoms): from 12 s (135 k-points, light settings) to 36 s (135 k-points, spin-polarised, light settings) on 4 vCPUs (AMD EPYC), summing to 1.7 min.", "Our DFT code, r²SCAN relaxation, 3 runs (7 atoms): from 27 s (135 k-points, spin-polarised, 6 steps) to 74 s (384 k-points, spin-polarised, 5 steps) on 16 vCPUs (AMD EPYC), summing to 2.2 min.", "Our DFT code, r²SCAN single point with band energies (7 atoms, 384 k-points, bands at 282 k-points, spin-polarised): 57 s on 16 vCPUs (AMD EPYC).", "Our DFT code, r²SCAN single point with density of states (7 atoms, 80 k-points, 640-point k-mesh for the density of states, spin-polarised): 31 s on 16 vCPUs (AMD EPYC).", "Our DFT code, r²SCAN+SOC single point with density of states (7 atoms, 80 k-points, 640-point k-mesh for the density of states): 67 s on 16 vCPUs (AMD EPYC).", "Together these used 84 vCPU-minutes."]}}